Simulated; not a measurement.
{"series": "dissociative adsorption, as the site changes (reaction: AsH₂C(CH₃)₃(g) → AsHC(CH₃)₃* + H*; crystal: Si; face: (001)-2×1; cover of the other sites: none; site's atoms: Si and Ge)", "what_changes": "the site", "about": "These values are gathered from the members' own records, and the series may have further members that aren't given here. A pair of members is compared in the methods that have both. The methods disagree on it if two put it in opposite orders, each by more than any stated margin, and it's otherwise too close to tell if one is within that margin. Signs are counted likewise. A percentage is null where the mean size is within the margin. Agreement between methods doesn't show that they're right.", "quantities": [{"quantity": "the barrier from the lowest earlier minimum on the surface to the saddle, in eV", "methods_and_checks": ["Plane-wave PAW DFT on slabs in the DFT code, with no zero-point terms. A learned potential proposed the structures, r²SCAN+rVV10 converged them, and any other method is a single point on those. This sort of step missed our check against measurements. Against 3 measured activation energies of hydrides' and HCl's sticking on Si(001) and Ge(001), with zero-point terms added and the lowest of our mechanisms for each, r²SCAN+rVV10 was off by 0.33 eV on average (98% of their mean size), and too low in each. On the same structures the error was 0.26 eV (77%) in HSE06-D3(BJ), 0.21 eV (62%) in rev-vdW-DF2, 0.19 eV (57%) in RPBE. An apparent activation energy of sticking is only a rough measure of the saddle's energy from the gas. RPBE has no dispersion term, so can put a state that dispersion binds, as it does a large adsorbed molecule, far too high. The methods' agreement is therefore also counted without it."], "members": [{"member": "at neighbouring atoms of two dimers in one row (bare Si and bare Ge)", "note": "Its own record lists a doubt.", "r²SCAN+rVV10": 0.43, "HSE06-D3(BJ)": 0.57, "rev-vdW-DF2": 0.44, "RPBE": 0.44}, {"member": "at the two atoms of one dimer (bare Si and bare Ge)", "note": "Its own record lists a doubt. Its reaction energy is for the product in which AsHC(CH₃)₃ goes to the Ge atom and H to the Si atom, and its other values are for a path on which AsHC(CH₃)₃ goes to the Si atom and H to the Ge atom.", "r²SCAN+rVV10": 0.7, "HSE06-D3(BJ)": 0.84, "rev-vdW-DF2": 0.7, "RPBE": 0.68}], "agreement": {"margin": 0.03, "all methods but RPBE": {"on_each_member's_sign": {"agree": 2, "disagree": 0}, "on_each_pair's_order": {"agree": 1, "disagree": 0}}, "all methods": {"on_each_member's_sign": {"agree": 2, "disagree": 0}, "on_each_pair's_order": {"agree": 1, "disagree": 0}}, "HSE06-D3(BJ) against r²SCAN+rVV10": {"on_each_member's_sign": {"agree": 2, "disagree": 0}, "on_each_pair's_order": {"agree": 1, "disagree": 0}, "mean_difference": 0.14, "mean_absolute_difference_as_percent_of_the_mean_size": 24.8, "mean_absolute_difference_in_changes_between_members_as_percent_of_their_mean_size": 0.0}, "rev-vdW-DF2 against r²SCAN+rVV10": {"on_each_member's_sign": {"agree": 2, "disagree": 0}, "on_each_pair's_order": {"agree": 1, "disagree": 0}, "mean_difference": 0.005, "mean_absolute_difference_as_percent_of_the_mean_size": 0.9, "mean_absolute_difference_in_changes_between_members_as_percent_of_their_mean_size": 3.7}, "RPBE against r²SCAN+rVV10": {"on_each_member's_sign": {"agree": 2, "disagree": 0}, "on_each_pair's_order": {"agree": 1, "disagree": 0}, "mean_difference": -0.005, "mean_absolute_difference_as_percent_of_the_mean_size": 2.7, "mean_absolute_difference_in_changes_between_members_as_percent_of_their_mean_size": 11.1}}}, {"quantity": "the largest rise on the whole way from the reactants to the products, any desorption included, in eV", "methods_and_checks": ["Plane-wave PAW DFT on slabs in the DFT code, with no zero-point terms. A learned potential proposed the structures, r²SCAN+rVV10 converged them, and any other method is a single point on those. This sort of step missed our check against measurements. Against 3 measured activation energies of hydrides' and HCl's sticking on Si(001) and Ge(001), with zero-point terms added and the lowest of our mechanisms for each, r²SCAN+rVV10 was off by 0.33 eV on average (98% of their mean size), and too low in each. On the same structures the error was 0.26 eV (77%) in HSE06-D3(BJ), 0.21 eV (62%) in rev-vdW-DF2, 0.19 eV (57%) in RPBE. An apparent activation energy of sticking is only a rough measure of the saddle's energy from the gas. RPBE has no dispersion term, so can put a state that dispersion binds, as it does a large adsorbed molecule, far too high. The methods' agreement is therefore also counted without it."], "members": [{"member": "at neighbouring atoms of two dimers in one row (bare Si and bare Ge)", "note": "Its own record lists a doubt.", "r²SCAN+rVV10": 0.43, "HSE06-D3(BJ)": 0.57, "rev-vdW-DF2": 0.44, "RPBE": 0.44}, {"member": "at the two atoms of one dimer (bare Si and bare Ge)", "note": "Its own record lists a doubt. Its reaction energy is for the product in which AsHC(CH₃)₃ goes to the Ge atom and H to the Si atom, and its other values are for a path on which AsHC(CH₃)₃ goes to the Si atom and H to the Ge atom.", "r²SCAN+rVV10": 0.7, "HSE06-D3(BJ)": 0.84, "rev-vdW-DF2": 0.7, "RPBE": 0.68}], "agreement": {"margin": 0.03, "all methods but RPBE": {"on_each_member's_sign": {"agree": 2, "disagree": 0}, "on_each_pair's_order": {"agree": 1, "disagree": 0}}, "all methods": {"on_each_member's_sign": {"agree": 2, "disagree": 0}, "on_each_pair's_order": {"agree": 1, "disagree": 0}}, "HSE06-D3(BJ) against r²SCAN+rVV10": {"on_each_member's_sign": {"agree": 2, "disagree": 0}, "on_each_pair's_order": {"agree": 1, "disagree": 0}, "mean_difference": 0.14, "mean_absolute_difference_as_percent_of_the_mean_size": 24.8, "mean_absolute_difference_in_changes_between_members_as_percent_of_their_mean_size": 0.0}, "rev-vdW-DF2 against r²SCAN+rVV10": {"on_each_member's_sign": {"agree": 2, "disagree": 0}, "on_each_pair's_order": {"agree": 1, "disagree": 0}, "mean_difference": 0.005, "mean_absolute_difference_as_percent_of_the_mean_size": 0.9, "mean_absolute_difference_in_changes_between_members_as_percent_of_their_mean_size": 3.7}, "RPBE against r²SCAN+rVV10": {"on_each_member's_sign": {"agree": 2, "disagree": 0}, "on_each_pair's_order": {"agree": 1, "disagree": 0}, "mean_difference": -0.005, "mean_absolute_difference_as_percent_of_the_mean_size": 2.7, "mean_absolute_difference_in_changes_between_members_as_percent_of_their_mean_size": 11.1}}}, {"quantity": "the saddle's energy from the gas, in eV", "methods_and_checks": ["Plane-wave PAW DFT on slabs in the DFT code, with no zero-point terms. A learned potential proposed the structures, r²SCAN+rVV10 converged them, and any other method is a single point on those. This sort of step missed our check against measurements. Against 3 measured activation energies of hydrides' and HCl's sticking on Si(001) and Ge(001), with zero-point terms added and the lowest of our mechanisms for each, r²SCAN+rVV10 was off by 0.33 eV on average (98% of their mean size), and too low in each. On the same structures the error was 0.26 eV (77%) in HSE06-D3(BJ), 0.21 eV (62%) in rev-vdW-DF2, 0.19 eV (57%) in RPBE. An apparent activation energy of sticking is only a rough measure of the saddle's energy from the gas. RPBE has no dispersion term, so can put a state that dispersion binds, as it does a large adsorbed molecule, far too high. The methods' agreement is therefore also counted without it."], "members": [{"member": "at neighbouring atoms of two dimers in one row (bare Si and bare Ge)", "note": "Its own record lists a doubt.", "r²SCAN+rVV10": -1.03, "HSE06-D3(BJ)": -1.14, "rev-vdW-DF2": -0.83, "RPBE": -0.08}, {"member": "at the two atoms of one dimer (bare Si and bare Ge)", "note": "Its own record lists a doubt. Its reaction energy is for the product in which AsHC(CH₃)₃ goes to the Ge atom and H to the Si atom, and its other values are for a path on which AsHC(CH₃)₃ goes to the Si atom and H to the Ge atom.", "r²SCAN+rVV10": -0.87, "HSE06-D3(BJ)": -0.97, "rev-vdW-DF2": -0.67, "RPBE": 0.07}], "agreement": {"margin": 0.03, "all methods but RPBE": {"on_each_member's_sign": {"agree": 2, "disagree": 0}, "on_each_pair's_order": {"agree": 1, "disagree": 0}}, "all methods": {"on_each_member's_sign": {"agree": 1, "disagree": 1}, "on_each_pair's_order": {"agree": 1, "disagree": 0}}, "HSE06-D3(BJ) against r²SCAN+rVV10": {"on_each_member's_sign": {"agree": 2, "disagree": 0}, "on_each_pair's_order": {"agree": 1, "disagree": 0}, "mean_difference": -0.105, "mean_absolute_difference_as_percent_of_the_mean_size": 11.1, "mean_absolute_difference_in_changes_between_members_as_percent_of_their_mean_size": 6.2}, "rev-vdW-DF2 against r²SCAN+rVV10": {"on_each_member's_sign": {"agree": 2, "disagree": 0}, "on_each_pair's_order": {"agree": 1, "disagree": 0}, "mean_difference": 0.2, "mean_absolute_difference_as_percent_of_the_mean_size": 21.1, "mean_absolute_difference_in_changes_between_members_as_percent_of_their_mean_size": 0.0}, "RPBE against r²SCAN+rVV10": {"on_each_member's_sign": {"agree": 1, "disagree": 1}, "on_each_pair's_order": {"agree": 1, "disagree": 0}, "mean_difference": 0.945, "mean_absolute_difference_as_percent_of_the_mean_size": 99.5, "mean_absolute_difference_in_changes_between_members_as_percent_of_their_mean_size": 6.3}}}, {"quantity": "the adsorption energy, in eV", "methods_and_checks": ["Plane-wave PAW DFT on slabs in the DFT code, with no zero-point terms. A learned potential proposed the structures, r²SCAN+rVV10 converged them, and any other method is a single point on those. This sort of step missed our check against measurements. Against 3 measured activation energies of hydrides' and HCl's sticking on Si(001) and Ge(001), with zero-point terms added and the lowest of our mechanisms for each, r²SCAN+rVV10 was off by 0.33 eV on average (98% of their mean size), and too low in each. On the same structures the error was 0.26 eV (77%) in HSE06-D3(BJ), 0.21 eV (62%) in rev-vdW-DF2, 0.19 eV (57%) in RPBE. An apparent activation energy of sticking is only a rough measure of the saddle's energy from the gas. RPBE has no dispersion term, so can put a state that dispersion binds, as it does a large adsorbed molecule, far too high. The methods' agreement is therefore also counted without it."], "members": [{"member": "at neighbouring atoms of two dimers in one row (bare Si and bare Ge)", "note": "Its own record lists a doubt.", "r²SCAN+rVV10": -1.47, "HSE06-D3(BJ)": -1.72, "rev-vdW-DF2": -1.27, "RPBE": -0.52}, {"member": "at the two atoms of one dimer (bare Si and bare Ge)", "note": "Its own record lists a doubt. Its reaction energy is for the product in which AsHC(CH₃)₃ goes to the Ge atom and H to the Si atom, and its other values are for a path on which AsHC(CH₃)₃ goes to the Si atom and H to the Ge atom.", "r²SCAN+rVV10": -1.57, "HSE06-D3(BJ)": -1.81, "rev-vdW-DF2": -1.37, "RPBE": -0.61}], "agreement": {"margin": 0.03, "all methods but RPBE": {"on_each_member's_sign": {"agree": 2, "disagree": 0}, "on_each_pair's_order": {"agree": 1, "disagree": 0}}, "all methods": {"on_each_member's_sign": {"agree": 2, "disagree": 0}, "on_each_pair's_order": {"agree": 1, "disagree": 0}}, "HSE06-D3(BJ) against r²SCAN+rVV10": {"on_each_member's_sign": {"agree": 2, "disagree": 0}, "on_each_pair's_order": {"agree": 1, "disagree": 0}, "mean_difference": -0.245, "mean_absolute_difference_as_percent_of_the_mean_size": 16.1, "mean_absolute_difference_in_changes_between_members_as_percent_of_their_mean_size": 10.0}, "rev-vdW-DF2 against r²SCAN+rVV10": {"on_each_member's_sign": {"agree": 2, "disagree": 0}, "on_each_pair's_order": {"agree": 1, "disagree": 0}, "mean_difference": 0.2, "mean_absolute_difference_as_percent_of_the_mean_size": 13.2, "mean_absolute_difference_in_changes_between_members_as_percent_of_their_mean_size": 0.0}, "RPBE against r²SCAN+rVV10": {"on_each_member's_sign": {"agree": 2, "disagree": 0}, "on_each_pair's_order": {"agree": 1, "disagree": 0}, "mean_difference": 0.955, "mean_absolute_difference_as_percent_of_the_mean_size": 62.8, "mean_absolute_difference_in_changes_between_members_as_percent_of_their_mean_size": 10.0}}}, {"quantity": "the reaction energy, in eV", "methods_and_checks": ["Plane-wave PAW DFT on slabs in the DFT code, with no zero-point terms. A learned potential proposed the structures, r²SCAN+rVV10 converged them, and any other method is a single point on those. This sort of step missed our check against measurements. Against 3 measured activation energies of hydrides' and HCl's sticking on Si(001) and Ge(001), with zero-point terms added and the lowest of our mechanisms for each, r²SCAN+rVV10 was off by 0.33 eV on average (98% of their mean size), and too low in each. On the same structures the error was 0.26 eV (77%) in HSE06-D3(BJ), 0.21 eV (62%) in rev-vdW-DF2, 0.19 eV (57%) in RPBE. An apparent activation energy of sticking is only a rough measure of the saddle's energy from the gas. RPBE has no dispersion term, so can put a state that dispersion binds, as it does a large adsorbed molecule, far too high. The methods' agreement is therefore also counted without it."], "members": [{"member": "at neighbouring atoms of two dimers in one row (bare Si and bare Ge)", "note": "Its own record lists a doubt.", "r²SCAN+rVV10": -2.03, "HSE06-D3(BJ)": -2.13, "rev-vdW-DF2": -1.54, "RPBE": -0.76}, {"member": "at the two atoms of one dimer (bare Si and bare Ge)", "note": "Its own record lists a doubt. Its reaction energy is for the product in which AsHC(CH₃)₃ goes to the Ge atom and H to the Si atom, and its other values are for a path on which AsHC(CH₃)₃ goes to the Si atom and H to the Ge atom.", "r²SCAN+rVV10": -2.43, "HSE06-D3(BJ)": -2.55, "rev-vdW-DF2": -2.14, "RPBE": -1.2}], "agreement": {"margin": 0.03, "all methods but RPBE": {"on_each_member's_sign": {"agree": 2, "disagree": 0}, "on_each_pair's_order": {"agree": 1, "disagree": 0}}, "all methods": {"on_each_member's_sign": {"agree": 2, "disagree": 0}, "on_each_pair's_order": {"agree": 1, "disagree": 0}}, "HSE06-D3(BJ) against r²SCAN+rVV10": {"on_each_member's_sign": {"agree": 2, "disagree": 0}, "on_each_pair's_order": {"agree": 1, "disagree": 0}, "mean_difference": -0.11, "mean_absolute_difference_as_percent_of_the_mean_size": 4.9, "mean_absolute_difference_in_changes_between_members_as_percent_of_their_mean_size": 5.0}, "rev-vdW-DF2 against r²SCAN+rVV10": {"on_each_member's_sign": {"agree": 2, "disagree": 0}, "on_each_pair's_order": {"agree": 1, "disagree": 0}, "mean_difference": 0.39, "mean_absolute_difference_as_percent_of_the_mean_size": 17.5, "mean_absolute_difference_in_changes_between_members_as_percent_of_their_mean_size": 50.0}, "RPBE against r²SCAN+rVV10": {"on_each_member's_sign": {"agree": 2, "disagree": 0}, "on_each_pair's_order": {"agree": 1, "disagree": 0}, "mean_difference": 1.25, "mean_absolute_difference_as_percent_of_the_mean_size": 56.1, "mean_absolute_difference_in_changes_between_members_as_percent_of_their_mean_size": 10.0}}}]}